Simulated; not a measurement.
{"formula": "Ba12Sr6Ca", "space_group": "R-3", "property": "orbital make-up of the electronic states", "method": {"name": "r²SCAN, with Löwdin's projections of the states", "program": "our DFT code", "known_error": "In our tests on 61 crystals, our DFT code and VASP agreed within 0.05 eV on a centre and 1 point on a share nine times in ten, but another choice of orbitals often changes a share by 10 to 60% of itself, and typically moves a centre by 0.1 eV, or by 0.3 for an early metal's d and 0.7 for a metal's p."}, "notes": ["Our DFT code projects the states on free atoms' orbitals, made orthogonal by Löwdin's method, and our own script averages over energy, so counts and shares are approximate.", "A shell's centre is the mean energy of the middle 80% of its filled states, over all its element's atoms, and its marks are the means around their 10% and 90% points. Its count includes its share of the bonds, so a formally empty shell has one too.", "Energies are from the Fermi level, and states are counted down to −17 eV. A shell may have gaps between its marks, so its centre is a mean and needn't be a level. Weight in a distant band can pull a mark far out, and the centre too.", "Densities of states are of both spins, and are converged to about 5%, except beside narrow peaks and in dips. Those at the Fermi level are averaged over about 0.1 eV, so beside a steep edge they take in its tail.", "The rest of the states lies in shells that aren't named, such as most elements' outer s, or in no orbital, as between the atoms. Most metals' empty p shells aren't projected on, so their neighbours' counts and shares take in part of that weight.", "The empty d shells of Ba, Sr and Ca are projected on for the shares, and not for the counts.", "The d shells of Ba, Sr and Ca are wide enough to take in part of the neighbours' states, so their weight at the Fermi level can be too high.", "These states are calculated without spin–orbit coupling, which would split Ba 5p."], "caution": "The crystal's structure or ground state is in some doubt; see the notes after the results.", "structure": {"cell": {"a": 15.128, "c": 18.498}, "sites": [["Ba", "18f", 0.0359, 0.1855, 0.8112], ["Ba", "18f", 0.0625, 0.8536, 0.4102], ["Sr", "18f", 0.0378, 0.4419, 0.7047], ["Ca", "3a", 0, 0, 0]], "relaxed_in": "r²SCAN", "starting_structure": "a calculated one from the Alexandria database"}, "values": {"filled_shells": {"Ba 5p": {"electrons_per_atom": 6.0, "centre_eV": -14.81, "lower_mark_eV": -15.0, "upper_mark_eV": -14.7}}, "states_at_the_fermi_level_per_eV_per_atom": 1.07, "mean_states_per_eV_per_atom_in_ranges_from_the_fermi_level": {"−1.5 to 0 eV": 0.99, "−0.3 to 0 eV": 1.17, "0 to 0.3 eV": 1.21, "0 to 1.5 eV": 1.93}, "shares_at_the_fermi_level_percent": {"Ba 5d": 61, "Sr 4d": 20, "Ca 3d": 3, "the rest": 16}, "states_at_the_fermi_level_per_eV_per_atom_of_its_element": {"Ba 5d": 1.02, "Sr 4d": 0.68, "Ca 3d": 0.6}}, "ground_state": {"method": "r²SCAN", "program": "our DFT code", "energy_above_hull_meV_per_atom": 47, "magnetic_order": "ferromagnetic", "kind_of_order_is_decided_in_this_method": false}, "notes_on_the_results": {"notes": ["Within 1.5 eV of the Fermi level the density of states, per eV and atom and averaged over about 0.1 eV, is highest (2.61) at +0.90 eV. Within 1.5 eV of the Fermi level it is lowest (0.57) at −1.30 eV.", "The remaining notes are on the crystal's structure and ground state.", "DFT often gives a metal weak moments that the real one lacks, so this one's may not be real."]}, "run_times": {"this_property": ["Our DFT code, r²SCAN single point with density of states, 2 runs (19 atoms, 4×4×4 k-mesh, 6×6×6 k-mesh for the density of states, spin-polarised): 19 to 22 min each on 16 vCPUs (AMD EPYC).", "Of these, the runs added for the analysis of the shells (methods run: r²SCAN) used 5.2 vCPU-hours.", "Of these, the runs added for the analysis of the Fermi level (methods run: r²SCAN) used 5.9 vCPU-hours.", "A calculation may also rest on runs that weren't added for it."]}}